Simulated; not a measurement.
{"formula": "Sr3CuGe3", "space_group": "C2/m", "property": "orbital make-up of the electronic states", "method": {"name": "r²SCAN, with Löwdin's projections of the states", "program": "our DFT code", "known_error": "In our tests on 61 crystals, our DFT code and VASP agreed within 0.05 eV on a centre and 1 point on a share nine times in ten, but another choice of orbitals often changes a share by 10 to 60% of itself, and typically moves a centre by 0.1 eV, or by 0.3 for an early metal's d and 0.7 for a metal's p."}, "notes": ["Our DFT code projects the states on free atoms' orbitals, made orthogonal by Löwdin's method, and our own script averages over energy, so counts and shares are approximate.", "A shell's centre is the mean energy of the middle 80% of its filled states, over all its element's atoms, and its marks are the means around their 10% and 90% points. Its count includes its share of the bonds, so a formally empty shell has one too.", "Energies are from the Fermi level, and states are counted down to −12 eV, or −17 for Ge 4s and Ge 4p. A shell may have gaps between its marks, so its centre is a mean and needn't be a level. Weight in a distant band can pull a mark far out, and the centre too.", "Densities of states are of both spins, and are converged to about 5%, except beside narrow peaks and in dips. Those at the Fermi level are averaged over about 0.1 eV, so beside a steep edge they take in its tail.", "The rest of the states lies in shells that aren't named, such as most elements' outer s, or in no orbital, as between the atoms. Most metals' empty p shells aren't projected on, so their neighbours' counts and shares take in part of that weight.", "The empty d shell of Sr is projected on for the shares, and not for the counts.", "The d shell of Sr is wide enough to take in part of the neighbours' states, so its weight at the Fermi level can be too high."], "structure": {"cell": {"a": 11.479, "b": 4.523, "c": 15.063, "beta": 109.29}, "sites": [["Sr", "4i", 0.0477, 0, 0.2768], ["Sr", "4i", 0.1715, 0, 0.5785], ["Sr", "4i", 0.3093, 0, 0.8965], ["Cu", "4i", 0.4168, 0, 0.1287], ["Ge", "4i", 0.0526, 0, 0.94], ["Ge", "4i", 0.3426, 0, 0.2715], ["Ge", "4i", 0.4652, 0, 0.5745]], "relaxed_in": "r²SCAN", "starting_structure": "a calculated one from the Alexandria database"}, "values": {"filled_shells": {"Cu 3d": {"electrons_per_atom": 9.8, "centre_eV": -2.85, "lower_mark_eV": -3.2, "upper_mark_eV": -2.1}, "Ge 4s": {"electrons_per_atom": 1.6, "centre_eV": -8.15, "lower_mark_eV": -9.8, "upper_mark_eV": -4.7}, "Ge 4p": {"electrons_per_atom": 3.6, "centre_eV": -1.94, "lower_mark_eV": -4.6, "upper_mark_eV": -0.5}}, "states_at_the_fermi_level_per_eV_per_atom": 0.33, "mean_states_per_eV_per_atom_in_ranges_from_the_fermi_level": {"−1.5 to 0 eV": 0.59, "−0.3 to 0 eV": 0.37, "0 to 0.3 eV": 0.27, "0 to 1.5 eV": 0.42}, "shares_at_the_fermi_level_percent": {"Ge 4p": 49, "Sr 4d": 37, "Cu 3d": 5, "Ge 4s": 1, "the rest": 8}, "states_at_the_fermi_level_per_eV_per_atom_of_its_element": {"Sr 4d": 0.28, "Cu 3d": 0.12, "Ge 4s": 0.007, "Ge 4p": 0.38}}, "ground_state": {"method": "r²SCAN", "program": "our DFT code", "energy_above_hull_meV_per_atom": 18, "magnetic_order": "none"}, "notes_on_the_results": {"notes": ["Within 1.5 eV of the Fermi level the density of states, per eV and atom and averaged over about 0.1 eV, is highest (0.82) at +1.10 eV. Within 1.5 eV of the Fermi level it is lowest (0.13) at +0.50 eV."]}, "run_times": {"this_property": ["Our DFT code, r²SCAN single point with density of states, 2 runs (14 atoms, 9×9×9 k-mesh, 16×16×16 k-mesh for the density of states): 5.2 to 5.3 min each on 16 vCPUs (AMD EPYC).", "Of these, the runs added for the analysis of the shells (methods run: r²SCAN) used 83 vCPU-minutes.", "Of these, the runs added for the analysis of the Fermi level (methods run: r²SCAN) used 85 vCPU-minutes.", "A calculation may also rest on runs that weren't added for it."]}}